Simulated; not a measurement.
{"formula": "Pt2InGa3", "space_group": "Pmc2_1", "property": "relaxed structure and formation energy", "method": {"name": "r²SCAN", "program": "our DFT code", "known_error": "On alloys and other crystals with few anions or none in our tests, it missed measured formation enthalpies by 0.05 eV per atom and volumes by 1.5% on average. Its competing phases and elements may have used any of our builds. Put on one zero, their energies agreed within 0.13 meV per atom in nine of ten, but about one magnetic run in fifty ended in another state."}, "notes": ["A learned potential took the relaxation's first steps, and DFT finished it. No distortion of lower symmetry was looked for, except any that an order of spins or orbitals brings, so the crystal may be unstable against one.", "The values with spin–orbit coupling rest on a further run, with no atom moved. All the others leave it out. In our tests on six compounds, our DFT code and VASP differed by 0.01 eV per atom on average in the coupling's effect on the formation energy.", "The hull is built from a list of measured and predicted phases of these elements, in the same method. Most of those were relaxed by a learned potential and then loosely by DFT, which in a few left the potential's cell as it was.", "In our tests the cohesive energies of 22 transition metals missed by 0.4 eV per atom on average, and a compound carries its elements' errors in proportion.", "The states at the Fermi level are averaged over about 0.1 eV.", "A label such as Pt1 counts that element's sites, in the structure's order.", "The formation energy is relative to fcc Pt, tetragonal In and α-Ga.", "Our list of phases has no other structure of this formula, so none was compared."], "structure": {"cell": {"a": 3.76, "b": 8.239, "c": 6.582}, "sites": [["Pt", "2a", 0, 0.0994, 0], ["Pt", "2b", 0.5, 0.39, 0.4797], ["In", "2a", 0, 0.4031, 0.7915], ["Ga", "2a", 0, 0.1913, 0.3804], ["Ga", "2b", 0.5, 0.09, 0.6837], ["Ga", "2b", 0.5, 0.3016, 0.1016]], "relaxed_in": "r²SCAN", "before_relaxation": {"source": "a calculated one from the Alexandria database", "space_group": "Pmc2_1", "cell": {"a": 3.699, "b": 8.364, "c": 6.809}, "sites": [["Pt", "2a", 0, 0.1007, 0], ["Pt", "2b", 0.5, 0.3902, 0.4793], ["In", "2a", 0, 0.4008, 0.7894], ["Ga", "2a", 0, 0.1873, 0.3795], ["Ga", "2b", 0.5, 0.0895, 0.6901], ["Ga", "2b", 0.5, 0.3064, 0.1058]]}}, "values": {"formation_energy_eV_per_atom": -0.522, "energy_above_hull_meV_per_atom": 103, "cohesive_energy_eV_per_atom": 4.23, "band_gap_eV": 0.0, "states_at_fermi_level_per_eV_per_atom": 0.33, "unenhanced_sommerfeld_coefficient_mJ_per_K2_per_mol_of_atoms": 0.78, "density_g_per_cm3": 11.63, "volume_Å3_per_atom": 16.99, "magnetic_order": "none", "formation_energy_with_spin_orbit_eV_per_atom": -0.504, "band_gap_with_spin_orbit_eV": 0.0, "states_at_fermi_level_with_spin_orbit_per_eV_per_atom": 0.32, "dimensions_of_bonding": 3, "is_polar": true, "nearest_neighbours_Å": {"Pt–Ga": 2.52, "Pt–In": 2.78}, "neighbours": {"Pt1": "8 Ga at 2.52 to 2.81 Å and 1 In at 2.85 Å", "Pt2": "5 Ga at 2.58 to 2.81 Å and 4 In (2 at 2.78 and 2 at 2.82 Å)", "In": "5 Pt (2 at 2.78, 2 at 2.82 and 1 at 2.85 Å) and 8 Ga at 2.90 to 3.39 Å", "Ga1": "4 Pt (1 at 2.52, 2 at 2.58 and 1 at 2.62 Å), 6 Ga (2 at 2.78, 2 at 2.87 and 2 at 3.25 Å) and 1 In at 3.22 Å", "Ga2": "5 Pt (2 at 2.73 and 3 at 2.81 Å), 6 Ga (2 at 2.87 and 4 at 3.25 to 3.27 Å) and 2 In at 3.27 Å", "Ga3": "4 Pt (1 at 2.59, 2 at 2.60 and 1 at 2.66 Å), 4 Ga (2 at 2.78, 1 at 3.26 and 1 at 3.27 Å) and 4 In (2 at 2.90 and 2 at 3.32 Å)"}, "shortest_distances_of_other_pairs_Å": {"In–In": 3.66, "Pt–Pt": 3.68}, "lowest_mixture_of_other_formulas": [{"formula": "PtGa2", "space_group": "Fm-3m", "share_of_atoms": 0.75, "formation_energy_eV_per_atom": -0.63, "structure_is_from": "the Materials Project"}, {"formula": "PtIn2", "space_group": "Fm-3m", "share_of_atoms": 0.25, "formation_energy_eV_per_atom": -0.608, "structure_is_from": "the Materials Project"}], "energy_above_that_mixture_meV_per_atom": 103}, "notes_on_the_results": {"notes": ["No lower state came from starting with parallel spins."]}, "run_times": {"relaxation_and_ground_state": ["The learned potential PET-MAD, first guess at the structure, which DFT may not use (12 atoms): 15 s on 4 vCPUs (AMD EPYC).", "Our DFT code, r²SCAN single point, 4 runs (12 atoms): from 29 s to 51 s (both of those: 168 k-points, spin-polarised, light settings) on 4 vCPUs (Intel Xeon), summing to 2.4 min.", "Our DFT code, r²SCAN single point (12 atoms, 440 k-points): 18 s on 16 vCPUs (Intel Xeon).", "Our DFT code, r²SCAN relaxation, 2 runs (12 atoms): 33 s (440 k-points, 6 steps) and 44 s (200 k-points, 8 steps) on 16 vCPUs (Intel Xeon).", "Our DFT code, r²SCAN single point with band energies (12 atoms, 216 k-points, bands at 204 k-points): 48 s on 16 vCPUs (Intel Xeon).", "Our DFT code, r²SCAN single point with density of states (12 atoms, 108 k-points, 864-point k-mesh for the density of states): 24 s on 16 vCPUs (Intel Xeon).", "Our DFT code, r²SCAN+SOC single point with density of states (12 atoms, 108 k-points, 864-point k-mesh for the density of states): 89 s on 16 vCPUs (Intel Xeon).", "Together these used 79 vCPU-minutes."]}}